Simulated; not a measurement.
{"formula": "Ni2TiO4", "space_group": "Fd-3m", "property": "electronic permittivity and Born charges", "method": {"name": "HSE06 perturbation theory, with the ions held, on the structure from r²SCAN+U (U = 2.4 eV on Ni and 1.4 eV on Ti), in its magnetic order", "program": "dft", "known_error": "In our tests of HSE06 on 15 magnetic insulators, beside four in which it gave no value or didn't finish, the electronic permittivity was typically 6% from the measured one, and no crystal's mean error was much over 10%, except in two compounds of Eu, whose values were 20 and 51% too high."}, "notes": ["The indices and the reflectance, at normal incidence, hold well below the gap and above the vibrations, and the polarisability is by Clausius and Mossotti's relation.", "Tensors have x along a and y in the plane of a and b, and a Born tensor is that of the atom at its site's listed position, with a row for each direction of the field.", "The structure's stability wasn't tested in HSE06.", "The remaining notes are on the crystal's structure and ground state.", "In our tests on oxides of divalent Mn or Ni, the gap in r²SCAN with a U was mostly too narrow, by up to 1.8 eV.", "r²SCAN+U can choose the wrong magnetic order, or give one to a crystal that really has none."], "structure": {"origin_choice": 2, "cell": {"a": 8.352}, "sites": [["Ni", "16c", 0, 0, 0], ["Ti", "8b", 0.375, 0.375, 0.375], ["O", "32e", 0.2477, 0.2477, 0.2477]], "relaxed_in": "r²SCAN+U (U = 2.4 eV on Ni and 1.4 eV on Ti)", "starting_structure": "a calculated one from the Alexandria database"}, "values": {"electronic_permittivity": 4.61, "refractive_index": 2.15, "principal_refractive_indices": [2.146, 2.146, 2.146], "birefringence": 0.0, "reflectance_below_the_gap": 0.133, "electronic_polarisability_Å3_per_formula_unit": 9.49, "electronic_permittivity_tensor": [[4.61, 0, 0], [0, 4.61, 0], [0, 0, 4.61]], "born_charges_e": [{"site": "Ni", "mean": 2.25, "tensor": [[2.25, -0.23, -0.23], [-0.23, 2.25, -0.23], [-0.23, -0.23, 2.25]]}, {"site": "Ti", "mean": 4.31}, {"site": "O", "mean": -2.21, "tensor": [[-2.21, -0.74, -0.74], [-0.74, -2.21, -0.74], [-0.74, -0.74, -2.21]]}]}, "ground_state": {"method": "r²SCAN+U", "program": "dft", "energy_above_hull_meV_per_atom": 3, "magnetic_order": "ferromagnetic"}, "run_times": {"this_property": ["HSE06 single point (14 atoms, 16 k-points, spin-polarised): 28 s on 16 vCPUs (AMD EPYC).", "HSE06 DFPT permittivity and Born charges with their ground state (14 atoms, 16 k-points, spin-polarised): 66 s on 16 vCPUs (AMD EPYC).", "Together these used 25 vCPU-minutes."]}}